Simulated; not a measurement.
{"formula": "CrGeOS", "space_group": "Amm2", "property": "orbital make-up of the electronic states", "method": {"name": "r²SCAN+rVV10, with Löwdin's projections of the states", "program": "our DFT code", "known_error": "In our tests on 61 crystals, our DFT code and VASP agreed within 0.05 eV on a centre and 1 point on a share nine times in ten, but another choice of orbitals often changes a share by 10 to 60% of itself, and typically moves a centre by 0.1 eV, or by 0.3 for an early metal's d and 0.7 for a metal's p."}, "notes": ["Our DFT code projects the states on free atoms' orbitals, made orthogonal by Löwdin's method, and our own script averages over energy, so counts and shares are approximate.", "A shell's centre is the mean energy of the middle 80% of its filled states, over all its element's atoms, and its marks are the means around their 10% and 90% points. Its count includes its share of the bonds, so a formally empty shell has one too.", "What a shell has below the lowest energy that is counted, as in the 2s bands of N, O and F, is left out, so its count can be short.", "Energies are from the Fermi level, and states are counted down to −12 eV, or −17 for Ge 4s. A shell may have gaps between its marks, so its centre is a mean and needn't be a level. Weight in a distant band can pull a mark far out, and the centre too.", "Densities of states are of both spins, and are converged to about 5%, except beside narrow peaks and in dips. Those at the Fermi level are averaged over about 0.1 eV, so beside a steep edge they take in its tail.", "The rest of the states lies in shells that aren't named, such as most elements' outer s, or in no orbital, as between the atoms. Most metals' empty p shells aren't projected on, so their neighbours' counts and shares take in part of that weight.", "The remaining notes are on the crystal's structure and ground state.", "Without a U, r²SCAN+rVV10 can turn an insulating sulfide or selenide with moments into a metal, as r²SCAN did GaV₄S₈ in our tests, though most such metals had no gap in HSE06 either.", "r²SCAN+rVV10 can give a metal moments that are too large, or that the real one lacks, and can choose the wrong order."], "caution": "The crystal's structure or ground state is in some doubt; see the notes after the results.", "values": {"filled_shells": {"Cr 3d": {"electrons_per_atom": 4.6, "centre_eV": -2.69, "lower_mark_eV": -6.1, "upper_mark_eV": -0.9}, "Ge 4s": {"electrons_per_atom": 1.6, "centre_eV": -7.37, "lower_mark_eV": -10.3, "upper_mark_eV": -2.2}, "Ge 4p": {"electrons_per_atom": 1.6, "centre_eV": -4.34, "lower_mark_eV": -8.2, "upper_mark_eV": -0.9}, "O 2p": {"electrons_per_atom": 4.9, "centre_eV": -6.24, "lower_mark_eV": -9.1, "upper_mark_eV": -3.2}, "S 3p": {"electrons_per_atom": 4.5, "centre_eV": -4.32, "lower_mark_eV": -6.7, "upper_mark_eV": -1.7}}, "states_at_the_fermi_level_per_eV_per_atom": 0.51, "mean_states_per_eV_per_atom_in_ranges_from_the_fermi_level": {"−1.5 to 0 eV": 0.32, "−0.3 to 0 eV": 0.36, "0 to 0.3 eV": 0.43, "0 to 1.5 eV": 0.35}, "shares_at_the_fermi_level_percent": {"Cr 3d": 55, "S 3p": 20, "Ge 4p": 11, "O 2p": 5, "Ge 4s": 3, "the rest": 6}, "states_at_the_fermi_level_per_eV_per_atom_of_its_element": {"Cr 3d": 1.13, "Ge 4s": 0.062, "Ge 4p": 0.22, "O 2p": 0.11, "S 3p": 0.4}}, "structure": {"cell": {"a": 2.946, "b": 3.163, "c": 12.816}, "sites": [["Cr", "2a", 0, 0, 0], ["Ge", "2b", 0.5, 0, 0.2891], ["O", "2b", 0.5, 0, 0.8886], ["S", "2b", 0.5, 0, 0.5878]], "relaxed_in": "r²SCAN+rVV10", "starting_structure": "a calculated one from the Alexandria database"}, "ground_state": {"method": "r²SCAN+rVV10", "program": "our DFT code", "energy_above_hull_meV_per_atom": 459, "magnetic_order": "antiferromagnetic"}, "notes_on_the_results": {"notes": ["Within 1.5 eV of the Fermi level the density of states, per eV and atom and averaged over about 0.1 eV, is highest (0.97) at the lower end of that range. Within 1.5 eV of the Fermi level it is lowest (0.15) at −0.40 eV.", "The remaining notes are on the crystal's structure and ground state.", "Another structure of this formula, one from Alexandria in space group Cm, lies 72 meV per atom below the crystal."]}, "run_times": {"this_property": ["Our DFT code, r²SCAN+rVV10 single point with density of states (8 atoms, 384 k-points, 2,560-point k-mesh for the density of states, spin-polarised): 1.8 min on 16 vCPUs (Intel Xeon)."]}}